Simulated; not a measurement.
{"series": "Loss of a proton from Sn(II) with 1 × 1-hydroxyethane-1,1-diphosphonate, at a net charge of q", "what_changes": "the net charge q, by protons", "about": "These values are gathered from the members' own records, and the series may have further members that aren't given here. A pair of members is compared in the methods that have both. The methods disagree on it if two put it in opposite orders, each by more than any stated margin, and it's otherwise too close to tell if one is within that margin. Signs are counted likewise. A percentage is null where the mean size is within the margin. Agreement between methods doesn't show that they're right.", "quantities": [{"quantity": "pKa, with 12 outer waters", "methods_and_checks": ["Single points in def2-TZVPD and SMD water, with any CCSD(T) in a local approximation (DLPNO) and near its basis limit, on B3LYP-D4's structures and vibrations of the lowest forms that a learned potential proposed, at 25 °C. Any CCSD(T) has ωB97M-V's outer waters. All methods share their arrangements, which scatter by about 6 kJ/mol a solute, so small differences between members may be chance. Against 183 pKa values of complexes and oxoacids that were measured, or follow from measured constants, ωB97M-V's values with 12 outer waters were 1.6 powers of ten off on average (26% of their mean size), with a mean error of −0.3. The other methods' average misses were: PBE0-D3(BJ) 2.2, r²SCAN-D4 2.6, CCSD(T) 2.1 (on 81). Between like-charged cases that differ only in the ion or the ligand, the 1548 changes were off by 55% of their measured mean size, and 90% of the 1221 of a power of ten or more had the right sign. Within one oxidation state, the 563 changes were off by 80% of their measured mean size, and 85% of the 362 of a power of ten or more had the right sign. The check of ωB97M-V, whose marks were 2 powers of ten, 50% and 85%, was missed. "], "members": [{"member": "q = +1", "note": "[Sn(C₂H₇O₇P₂)(H₂O)₃]⁺ ⇌ [Sn(C₂H₆O₇P₂)(H₂O)₂] + H₂O + H⁺.", "ωB97M-V": -2.7, "PBE0-D3(BJ)": -2.2, "r²SCAN-D4": -1.7}, {"member": "q = 0", "note": "[Sn(C₂H₆O₇P₂)(H₂O)₂] ⇌ [Sn(C₂H₆O₇P₂)(OH)(H₂O)]⁻ + H⁺.", "ωB97M-V": 4.7, "PBE0-D3(BJ)": 3.5, "r²SCAN-D4": 2.6}, {"member": "q = −1", "note": "[Sn(C₂H₆O₇P₂)(OH)(H₂O)]⁻ ⇌ [Sn(C₂H₄O₇P₂)(H₂O)₂]²⁻ + H⁺.", "ωB97M-V": -1.2, "PBE0-D3(BJ)": -1.4, "r²SCAN-D4": -2.4, "CCSD(T)": -0.5}], "agreement": {"margin": 0.5, "all methods": {"on_each_member's_sign": {"agree": 2, "disagree": 0, "too_close_to_tell": 1}, "on_each_pair's_order": {"agree": 2, "disagree": 1}}, "PBE0-D3(BJ) against ωB97M-V": {"on_each_member's_sign": {"agree": 3, "disagree": 0}, "on_each_pair's_order": {"agree": 3, "disagree": 0}, "mean_difference": -0.3, "mean_absolute_difference_as_percent_of_the_mean_size": 22.1, "mean_absolute_difference_in_changes_between_members_as_percent_of_their_mean_size": 23.0}, "r²SCAN-D4 against ωB97M-V": {"on_each_member's_sign": {"agree": 3, "disagree": 0}, "on_each_pair's_order": {"agree": 2, "disagree": 1}, "mean_difference": -0.767, "mean_absolute_difference_as_percent_of_the_mean_size": 50.0, "mean_absolute_difference_in_changes_between_members_as_percent_of_their_mean_size": 41.9}}}, {"quantity": "pKa, with no outer waters", "methods_and_checks": ["Single points in def2-TZVPD and SMD water, with any CCSD(T) in a local approximation (DLPNO) and near its basis limit, on B3LYP-D4's structures and vibrations of the lowest forms that a learned potential proposed, at 25 °C. Each species' form was chosen by ωB97M-V, allowing for outer waters, and so needn't be its lowest without them, or in another method. Against 184 pKa values of complexes and oxoacids that were measured, or follow from measured constants, ωB97M-V's values with no outer waters were 3.7 powers of ten off on average (61% of their mean size), with a mean error of −1.6. The other methods' average misses were: PBE0-D3(BJ) 3.7, r²SCAN-D4 3.6, LC-ωPBE-D3(BJ) 3.8, CCSD(T) 4.3 (on 98). Between like-charged cases that differ only in the ion or the ligand, the 1583 changes were off by 91% of their measured mean size, and 87% of the 1256 of a power of ten or more had the right sign. Within one oxidation state, the 564 changes were off by 118% of their measured mean size, and 85% of the 363 of a power of ten or more had the right sign. The check of ωB97M-V, whose marks were 2 powers of ten, 50% and 85%, was missed. "], "members": [{"member": "q = +1", "note": "[Sn(C₂H₇O₇P₂)(H₂O)₄]⁺ ⇌ [Sn(C₂H₆O₇P₂)(H₂O)₃] + H₂O + H⁺.", "ωB97M-V": -7.1, "PBE0-D3(BJ)": -2.8, "r²SCAN-D4": -4.2, "LC-ωPBE-D3(BJ)": -4.3}, {"member": "q = 0", "note": "[Sn(C₂H₆O₇P₂)(H₂O)₃] ⇌ [Sn(C₂H₆O₇P₂)(OH)(H₂O)]⁻ + H₂O + H⁺.", "ωB97M-V": -0.6, "PBE0-D3(BJ)": 1.5, "r²SCAN-D4": 0.1, "LC-ωPBE-D3(BJ)": 1.2}, {"member": "q = −1", "note": "[Sn(C₂H₆O₇P₂)(OH)(H₂O)]⁻ ⇌ [Sn(C₂H₄O₇P₂)(H₂O)₂]²⁻ + H⁺.", "ωB97M-V": 7.0, "PBE0-D3(BJ)": 9.6, "r²SCAN-D4": 8.4, "LC-ωPBE-D3(BJ)": 9.6, "CCSD(T)": 9.3}], "agreement": {"margin": 0.5, "all methods": {"on_each_member's_sign": {"agree": 2, "disagree": 1}, "on_each_pair's_order": {"agree": 3, "disagree": 0}}, "PBE0-D3(BJ) against ωB97M-V": {"on_each_member's_sign": {"agree": 2, "disagree": 1}, "on_each_pair's_order": {"agree": 3, "disagree": 0}, "mean_difference": 3.0, "mean_absolute_difference_as_percent_of_the_mean_size": 61.2, "mean_absolute_difference_in_changes_between_members_as_percent_of_their_mean_size": 15.6}, "r²SCAN-D4 against ωB97M-V": {"on_each_member's_sign": {"agree": 2, "disagree": 0, "too_close_to_tell": 1}, "on_each_pair's_order": {"agree": 3, "disagree": 0}, "mean_difference": 1.67, "mean_absolute_difference_as_percent_of_the_mean_size": 34.0, "mean_absolute_difference_in_changes_between_members_as_percent_of_their_mean_size": 15.6}, "LC-ωPBE-D3(BJ) against ωB97M-V": {"on_each_member's_sign": {"agree": 2, "disagree": 1}, "on_each_pair's_order": {"agree": 3, "disagree": 0}, "mean_difference": 2.4, "mean_absolute_difference_as_percent_of_the_mean_size": 49.0, "mean_absolute_difference_in_changes_between_members_as_percent_of_their_mean_size": 7.1}}}]}